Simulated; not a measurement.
{"title": "Oxidant's insertion, on hydroxylated α-Al₂O₃(0001), with 15.3 bridging OH per nm²: first AlEt₃ monomer binds at O–H and loses Et as C₂H₆; and in this step O₃ enters a C–H bond of the grafted group's Et", "sort": "oxidant's insertion", "process": "Steps of this sort occur in a co-reactant's half-cycle of atomic layer deposition. These molecules and this surface are one of many combinations that were calculated for comparison, and need not be a working process.", "equation": "O–AlEt₂* + O₃ → O–AlEt(CH₂CH₂–OOOH)*", "notation": "A star marks what is bound to the surface. The atoms before a grafted atom count the surface's hydrogens that its ligands have taken, and it may be bonded to more. Et is ethyl.", "surface": "hydroxylated α-Al₂O₃(0001), with 15.3 bridging OH per nm², carrying the product of O–H* + AlEt₃ → O–AlEt₂* + C₂H₆. Its Al atom is bonded to one O and one OH of the face's own", "molecules": ["AlEt₃, triethylaluminium", "O₃, ozone"], "series": [{"series": "on several surfaces: first AlEt₃ monomer binds at X–H and loses Et as C₂H₆; and in this step O₃ enters a C–H bond of the grafted group's Et", "what_changes": "the surface", "here": "hydroxylated α-Al₂O₃(0001), with 15.3 bridging OH per nm²"}, {"series": "on hydroxylated α-Al₂O₃(0001), with 15.3 bridging OH per nm²: first AlL₃ binds at O–H and loses L as HL; and in this step O₃ enters a C–H bond of the grafted group's L", "what_changes": "the ligand L", "here": "Et"}], "method": {"slab": "The slab was cut from the bulk crystal, with 4 Al–O₃–Al layers, of which the lowest is held. Each outer Al was replaced by three H. Its back is bare and relaxed. The cell has r²SCAN+rVV10's own lattice constants. For this record DFT relaxed all but the 35 held atoms of the slab's 168 (Al₅₀C₄H₃₀O₈₄), in a periodic cell of 12.58 by 12.58 Å at 120° (1.37 nm²) that is 25 Å high.", "dft": "Plane-wave PAW DFT in our DFT code, with a cutoff of 540 eV (around which the plane waves fade out), the Γ point alone, Gaussian smearing of 0.01 eV and a dipole correction. Each gas is one molecule in a box, at the same cutoff. Structures were converged on r²SCAN+rVV10's own forces, to 0.03 eV/Å unless a doubt says otherwise, by our optimiser, in which a learned potential only chooses the next point. Each energy is then a single point with a search for lower electronic states, magnetic ones included. The values in HSE06-D3(BJ), rev-vdW-DF2 and RPBE are such single points on r²SCAN+rVV10's structures, and not those methods' own minima or saddles. RPBE has no dispersion term, so can put a state that dispersion binds, as it does a large adsorbed molecule, far too high.", "search": "Paths were searched with the potential PET-MAD (PET-MAD-S 1.6, learned from r²SCAN without spin), with D3(BJ) added. From 6 choices of reacting atoms it relaxed 224 poses with the bonds half made, tried to climb from 33 of them to saddles, and drove the bonds from 52 other starts, and found 4 paths, repeats included. A second learned potential made 164 further searches for saddles and relaxed 200 poses of the adsorbed gas. 6 of the lowest paths were then tried in DFT. The record gives one that runs downhill from the gas if there is one, and otherwise the lowest, preferring those without side reactions. Each saddle has a negative curvature in DFT, and was followed down on both sides. A lower path, or another reaction altogether, may exist. Any barrier between the gas and the path's start wasn't searched for in DFT.", "zero_point_terms": "They are harmonic, from the vibrations of 10 atoms at and around the reacting bonds, with all the others held. Each is for r²SCAN+rVV10's own states, and needn't suit a method whose value is between others."}, "known_errors": ["This sort of step hasn't been checked against measurements. Where 17 of our saddles' energies from the gas were set against experiments, mostly for small molecules on silicon and metals, r²SCAN+rVV10 was off by 0.38 eV on average (70% of their mean size), and too low in 16. On the same structures the error was 0.30 eV (55%) in rev-vdW-DF2, 0.28 eV (51%) in RPBE.", "In 97 random steps of this kind, searched with one potential, a second search with twice the tries found a path more than 0.1 eV lower, or one with no barrier, in 16, where barriers averaged 0.9 eV. Three slower ones hadn't ended, and neither search can find a mechanism that wasn't among its routes.", "On our structures, mostly of non-metals, VASP's single points repeated 133 of r²SCAN+rVV10's barriers to 0.008 eV on average (1% of their mean size), and 159 reaction energies to 0.012 eV (1%). A finer k-mesh moved such values by under 0.01 eV on average (under 1%), and by 0.17 eV at most.", "Energies are electronic ones, extrapolated to no smearing, with no zero-point, thermal or entropy terms and no spin–orbit coupling. They hold for this slab and coverage, and the slab's size wasn't varied for this case."], "doubts": ["Ozone is partly a diradical, which one determinant describes poorly, so its barriers are less sure than the others'.", "Some of these results are doubtful; see the notes after them."], "reacting_bonds": {"site_and_mechanism": "at a CH₃ bonded to one C", "bonds_to_form": ["C162–O169", "H166–O171"], "bonds_to_break": ["C162–H166"]}, "outcome": "Two saddles were found on the path.", "values": [{"quantity": "barrier", "definition": "The energy of saddle 1 less that of the adsorbed complex. It's the path's largest rise from a minimum to a later saddle. The path itself starts 0.11 eV above the latter, and no barrier between those two was calculated. In HSE06-D3(BJ), another of the path's saddles or minima gives a larger value, which is the one given.", "eV": {"r²SCAN+rVV10": 0.21, "HSE06-D3(BJ)": 0.26, "rev-vdW-DF2": 0.26, "RPBE": 0.35}, "agreement": "The slab's 3 methods with dispersion span 0.05 eV, or 24% of r²SCAN+rVV10's value.", "zero_point_term_to_add_eV": {"r²SCAN+rVV10": -0.13}}, {"quantity": "saddle's energy from the gas", "definition": "The energy of saddle 1 less that of the reactants apart. It's negative where the saddle lies below the gas's level.", "eV": {"r²SCAN+rVV10": -0.37, "HSE06-D3(BJ)": -0.05, "rev-vdW-DF2": -0.32, "RPBE": 0.22}, "agreement": "The slab's 3 methods with dispersion agree on the sign, and span 0.32 eV, or 86% of r²SCAN+rVV10's value. RPBE, without dispersion, has the opposite sign to r²SCAN+rVV10.", "zero_point_term_to_add_eV": {"r²SCAN+rVV10": -0.1}}, {"quantity": "reverse barrier", "definition": "The energy of saddle 1 less that of the path's end. It's the largest such rise on the way back from the path's end.", "eV": {"r²SCAN+rVV10": 1.94, "HSE06-D3(BJ)": 2.27, "rev-vdW-DF2": 1.74, "RPBE": 1.7}, "agreement": "The slab's 3 methods with dispersion span 0.53 eV, or 27% of r²SCAN+rVV10's value.", "zero_point_term_to_add_eV": {"r²SCAN+rVV10": -0.24}}, {"quantity": "adsorption energy", "definition": "The energy of the adsorbed complex less that of the reactants apart. It's negative where the gas binds. Only places near the reacting sites were searched.", "eV": {"r²SCAN+rVV10": -0.58, "HSE06-D3(BJ)": -0.18, "rev-vdW-DF2": -0.58, "RPBE": -0.13}, "agreement": "The slab's 3 methods with dispersion agree on the sign, and span 0.40 eV, or 69% of r²SCAN+rVV10's value. RPBE, without dispersion, has the same sign as r²SCAN+rVV10.", "zero_point_term_to_add_eV": {"r²SCAN+rVV10": 0.02}}, {"quantity": "reaction energy", "definition": "The energy of the path's end less that of the reactants apart. It's negative where the step releases energy. The product is the minimum in which this path ends, and may not be the lowest.", "eV": {"r²SCAN+rVV10": -2.31, "HSE06-D3(BJ)": -2.32, "rev-vdW-DF2": -2.05, "RPBE": -1.48}, "agreement": "The slab's 3 methods with dispersion agree on the sign, and span 0.27 eV, or 12% of r²SCAN+rVV10's value. RPBE, without dispersion, has the same sign as r²SCAN+rVV10.", "zero_point_term_to_add_eV": {"r²SCAN+rVV10": 0.14}}, {"quantity": "reaction energy to the lowest product found", "definition": "The same equation's energy, to the lowest product of a separate search over sites and conformers, which a learned potential proposed and DFT relaxed. No path to that product was calculated. This case's series take this value. Its route or site, before it relaxed: at a CH₃ bonded to one C. In it C162 is bonded to H166, H164, O169 and C163; H165 is bonded to O171; O169 is bonded to O170 and C162; O171 is bonded to H165, O170 and Al154.", "eV": {"r²SCAN+rVV10": -2.8, "HSE06-D3(BJ)": -2.69, "rev-vdW-DF2": -2.48, "RPBE": -1.5}, "agreement": "The slab's 3 methods with dispersion agree on the sign, and span 0.32 eV, or 11% of r²SCAN+rVV10's value. RPBE, without dispersion, has the same sign as r²SCAN+rVV10."}], "rate_constants": {"about": "log₁₀ of rates in s⁻¹ over one saddle at one site, by harmonic transition-state theory. Each takes its method's energies, and r²SCAN+rVV10's quantum vibrations of the atoms that the zero-point terms cover, with those under 50 cm⁻¹ raised to that. The spread is that of the methods with dispersion. It isn't the whole error, since tunnelling, other paths, anharmonic motion and the other atoms' entropy are left out. None is given where a barrier is too low for the theory, or from a molecule that the method binds by under 3kT. They haven't been checked against measurements, and aren't rates of growth or etching.", "tables": [{"of": "From the gas over saddle 1. It's for a free site and an ideal gas at 1 Torr, and holds while adsorbed molecules mostly desorb again. None is given where they would mostly fill the site.", "rates": [{"celsius": 100, "log10_per_second": {"r²SCAN+rVV10": null, "HSE06-D3(BJ)": 3.4, "rev-vdW-DF2": null, "RPBE": -0.3}}, {"celsius": 200, "log10_per_second": {"r²SCAN+rVV10": null, "HSE06-D3(BJ)": 3.1, "rev-vdW-DF2": null, "RPBE": 0.2}}, {"celsius": 300, "log10_per_second": {"r²SCAN+rVV10": null, "HSE06-D3(BJ)": 2.9, "rev-vdW-DF2": null, "RPBE": 0.5}}, {"celsius": 400, "log10_per_second": {"r²SCAN+rVV10": null, "HSE06-D3(BJ)": 2.8, "rev-vdW-DF2": 4.8, "RPBE": 0.8}}]}, {"of": "From the adsorbed complex over saddle 1. The molecule can desorb instead, so this doesn't rank gases by how readily they react. In HSE06-D3(BJ) another saddle or minimum gives a larger rise, so there the step is probably slower.", "rates": [{"celsius": 100, "log10_per_second": {"r²SCAN+rVV10": 10.6, "HSE06-D3(BJ)": null, "rev-vdW-DF2": 10.0, "RPBE": 8.8}}, {"celsius": 200, "log10_per_second": {"r²SCAN+rVV10": 10.9, "HSE06-D3(BJ)": null, "rev-vdW-DF2": 10.3, "RPBE": null}}, {"celsius": 300, "log10_per_second": {"r²SCAN+rVV10": 11.0, "HSE06-D3(BJ)": null, "rev-vdW-DF2": 10.6, "RPBE": null}}, {"celsius": 400, "log10_per_second": {"r²SCAN+rVV10": 11.2, "HSE06-D3(BJ)": null, "rev-vdW-DF2": 10.8, "RPBE": null}}]}, {"of": "Backwards from the path's end over saddle 1.", "rates": [{"celsius": 100, "log10_per_second": {"r²SCAN+rVV10": -10.0, "HSE06-D3(BJ)": -14.4, "rev-vdW-DF2": -7.2, "RPBE": -6.6}, "spread_in_decades": 7.2}, {"celsius": 200, "log10_per_second": {"r²SCAN+rVV10": -5.0, "HSE06-D3(BJ)": -8.5, "rev-vdW-DF2": -2.8, "RPBE": -2.3}, "spread_in_decades": 5.7}, {"celsius": 300, "log10_per_second": {"r²SCAN+rVV10": -1.7, "HSE06-D3(BJ)": -4.6, "rev-vdW-DF2": 0.1, "RPBE": 0.5}, "spread_in_decades": 4.7}, {"celsius": 400, "log10_per_second": {"r²SCAN+rVV10": 0.6, "HSE06-D3(BJ)": -1.9, "rev-vdW-DF2": 2.1, "RPBE": 2.4}, "spread_in_decades": 4.0}]}]}, "notes": ["HSE06-D3(BJ)'s values are less sure, since the program warned of the adsorbed complex (changed order)."], "states": {"about": "All of these are r²SCAN+rVV10's, unless a key names another method. An atom's number is its place in the cell, and a bonded neighbour is any atom within about 1.3 times the sum of the covalent radii, which at a saddle can be a mere contact. Energies count from the surface before the step, with any arriving gas far away. An imaginary wavenumber is from DFT's curvature along a direction that the optimiser's model gave, so its size is a lower limit. Stiff vibrations are the harmonic ones above 1300 cm⁻¹, of the atoms around the reacting bonds alone. Atoms' moments are Hirshfeld's. A slab's gap and edges are those of the whole thin slab at its k-points, surface states and underside included, so they aren't the material's own. Where a molecule has no bound empty level, its LUMO is a state of its box. The dipole is the whole cell's, and is positive where its positive end is on top.", "in_order": [{"state": "the surface before the step", "is": "a minimum", "lengths_Å": {"C162–H166": 1.09}, "bonded_neighbours_Å": {"C162": "H164 1.09, H166 1.09, H165 1.09, C163 1.54", "H166": "C162 1.09"}, "bader_charges_e": {"C162": 0.04, "H166": -0.03}, "gap_eV": {"r²SCAN+rVV10": 4.56, "HSE06-D3(BJ)": 5.11}, "band_edges_from_the_vacuum_eV": {"r²SCAN+rVV10": {"highest_filled": -5.44, "lowest_empty": -0.88}, "HSE06-D3(BJ)": {"highest_filled": -6.03, "lowest_empty": -0.92}}, "dipole_e_Å": 0.39}, {"state": "the arriving gas", "is": "a molecule of O₃", "bonded_neighbours_Å": {"O169": "O170 1.27", "O171": "O170 1.27"}, "bader_charges_e": {"O169": -0.1, "O171": -0.1}, "moments_muB": {"molecule": 0.0, "O169": 0.34, "O171": -0.34}, "homo_lumo_gap_eV": {"r²SCAN+rVV10": 2.37, "HSE06-D3(BJ)": 4.42}}, {"state": "the adsorbed complex", "is": "a minimum off the path, the lowest that was found with the gas whole, which may lie at another site", "energy_eV": -0.58, "lengths_Å": {"O171–H145": 1.97, "O169–H139": 1.97}, "bonded_neighbours_Å": {"H139": "O119 0.97", "H145": "O126 0.96", "O169": "O170 1.29", "O171": "O170 1.28"}, "bader_charges_e": {"H139": 0.6, "H145": 0.61, "O169": -0.25, "O171": -0.24, "sum over the atoms from the gas": -0.32}, "moments_muB": {"cell": 0.0, "O171": 0.12, "O170": 0.12}, "gap_eV": {"r²SCAN+rVV10": 0.12, "HSE06-D3(BJ)": 0.35}, "dipole_e_Å": 0.35}, {"state": "the path's start", "is": "a minimum", "energy_eV": -0.47, "lengths_Å": {"C162–O169": 3.84, "H166–O171": 2.04, "C162–H166": 1.11}}, {"state": "saddle 1", "is": "a saddle", "energy_eV": -0.37, "lengths_Å": {"C162–O169": 3.49, "H166–O171": 1.3, "C162–H166": 1.27}, "angles_deg": {"H166–C162–O169": 45, "C162–H166–O171": 169}, "imaginary_wavenumber_per_cm": 613, "stiff_vibrations_per_cm": [1472, 1493, 1502, 3017, 3033, 3092, 3113], "bonded_neighbours_Å": {"C162": "H165 1.09, H164 1.09, H166 1.27, C163 1.46", "H166": "C162 1.27", "O169": "O170 1.31", "O171": "O170 1.35"}, "bader_charges_e": {"C162": -0.14, "H166": 0.31, "O169": -0.32, "O171": -0.35, "sum over the atoms from the gas": -0.6}, "moments_muB": {"cell": 0.0, "O169": 0.37, "O170": 0.24, "C162": -0.17, "C163": -0.16}, "gap_eV": {"r²SCAN+rVV10": 1.32, "HSE06-D3(BJ)": 2.18}, "dipole_e_Å": 0.09}, {"state": "intermediate 1", "is": "a minimum", "energy_eV": -0.92, "lengths_Å": {"C162–O169": 3.18, "H166–O171": 0.97, "C162–H166": 3.49}, "stiff_vibrations_per_cm": [1380, 1504, 1637, 3023, 3094, 3158, 3192, 3716], "bonded_neighbours_Å": {"C162": "H165 1.09, H164 1.09, C163 1.34", "H166": "O171 0.97", "O169": "O170 1.40", "O171": "H166 0.97, O170 1.51"}, "bader_charges_e": {"C162": -0.1, "H166": 0.56, "O169": -0.6, "O171": -0.65, "sum over the atoms from the gas": -1.39}, "gap_eV": {"r²SCAN+rVV10": 1.26, "HSE06-D3(BJ)": 2.64}, "dipole_e_Å": 0.42, "other_bonds_since_the_reactants": "Al154–C163 parted"}, {"state": "saddle 2", "is": "a saddle", "energy_eV": -0.76, "lengths_Å": {"C162–O169": 2.63, "H166–O171": 0.97, "C162–H166": 3.83}, "angles_deg": {"H166–C162–O169": 38, "C162–H166–O171": 55}, "imaginary_wavenumber_per_cm": 134, "stiff_vibrations_per_cm": [1332, 1502, 1591, 3098, 3131, 3179, 3238, 3718], "bonded_neighbours_Å": {"C162": "H164 1.08, H165 1.09, C163 1.37, Al154 2.52", "H166": "O171 0.97", "O169": "O170 1.37", "O171": "H166 0.97, O170 1.52"}, "bader_charges_e": {"C162": -0.09, "H166": 0.55, "O169": -0.5, "O171": -0.65, "sum over the atoms from the gas": -1.28}, "gap_eV": {"r²SCAN+rVV10": 1.47, "HSE06-D3(BJ)": 2.37}, "dipole_e_Å": 0.21}, {"state": "the path's end", "is": "a minimum", "energy_eV": -2.31, "lengths_Å": {"C162–O169": 1.46, "H166–O171": 0.97, "C162–H166": 3.67}, "bonded_neighbours_Å": {"C162": "H165 1.10, H164 1.10, O169 1.46, C163 1.51", "H166": "O171 0.97", "O169": "O170 1.42, C162 1.46", "O171": "H166 0.97, O170 1.44"}, "bader_charges_e": {"C162": 0.44, "H166": 0.57, "O169": -0.52, "O171": -0.57, "sum over the atoms from the gas": -1.18}, "gap_eV": {"r²SCAN+rVV10": 4.4, "HSE06-D3(BJ)": 5.26}, "dipole_e_Å": 0.44}]}, "structures": {"about": "Positions in Å of the reacting groups and the atoms that hold them, with the vacuum along +z. The slab is periodic in its plane, so two bonded atoms may be printed a cell apart. The minima and saddles are r²SCAN+rVV10's.", "the path's start": "Al154 2.46 5.72 14.04; C162 3.33 8.01 15.66; C163 3.76 6.60 15.34; H164 3.19 8.64 14.78; H165 2.38 8.03 16.22; H166 4.06 8.55 16.30; O169 3.76 11.82 15.34; O170 4.80 11.04 15.36; O171 4.98 10.37 16.43", "saddle 1": "Al154 2.43 5.67 14.03; C162 3.01 7.92 15.54; C163 3.70 6.64 15.37; H164 2.84 8.52 14.63; H165 2.11 7.89 16.15; H166 3.74 8.78 16.13; O169 3.53 11.36 15.24; O170 4.58 10.61 15.47; O171 4.44 9.79 16.54", "saddle 2": "Al154 2.46 5.72 14.00; C162 2.96 7.83 15.26; C163 3.87 6.83 15.42; H164 2.87 8.47 14.40; H165 2.21 7.98 16.03; H166 5.08 10.48 17.05; O169 3.62 10.37 15.13; O170 4.99 10.28 15.16; O171 5.44 9.76 16.51", "the path's end": "Al154 2.44 5.71 14.06; C162 3.53 7.96 15.66; C163 3.81 6.53 15.29; H164 3.36 8.61 14.80; H165 2.65 8.04 16.31; H166 7.04 8.12 16.75; O169 4.55 8.61 16.49; O170 5.69 8.86 15.67; O171 6.66 7.81 15.91"}, "notes_on_the_results": {"doubts": ["In the adsorbed state ozone has already taken about 0.3 of an electron, and the surface has a moment, so the gas has begun to react.", "Another proposed path, which might be lower, came to nothing in DFT. It reacted in another way first.", "One of the potential's lowest adsorbed complexes reacted as DFT relaxed it, by this step or another, so there may be a way with no barrier, or a deeper well before the saddle.", "The program warned of the electronic state or energy of the adsorbed complex (changed order)."]}, "run_times": ["search for the lowest product with the learned potential PET-MAD and D3(BJ), 2 runs (171 to 176 atoms): 635 to 1,252 s each on 16 vCPUs (AMD EPYC).", "first guesses at the step's saddles with the learned potential PET-MAD and D3(BJ), 2 runs (171 to 176 atoms): 622 to 624 s each on 16 vCPUs (AMD EPYC).", "relaxations with a learned potential, and not DFT, 3 runs (168 to 171 atoms): 37 to 72 s each on one shared H100.", "checks of the proposed structures with the learned potential PET-MAD and D3(BJ), 3 runs (171 to 176 atoms): 30 to 401 s each on 8 vCPUs (AMD EPYC, Intel Xeon).", "r²SCAN+rVV10 relaxation in our DFT code, with the learned potential PET-MAD choosing the steps, 15 runs (154 to 171 atoms): 35 to 2,203 s each on 16 vCPUs (AMD EPYC, Intel Xeon).", "r²SCAN+rVV10 single point in our DFT code, with a search for lower electronic states, 20 runs (154 to 171 atoms): 39 to 473 s each on 16 vCPUs (AMD EPYC, AMD EPYC 9755, Intel Xeon).", "r²SCAN+rVV10 relaxation of a molecule in our DFT code, with the learned potential PET-MAD choosing the steps, 3 runs (3 to 22 atoms): 18 to 64 s each on 8 vCPUs (AMD EPYC).", "r²SCAN+rVV10 single point of a molecule in our DFT code, with a search for lower electronic states, 3 runs (3 to 22 atoms): 31 to 55 s each on 8 vCPUs (AMD EPYC).", "search for the step's paths with the learned potential PET-MAD and D3(BJ) (171 atoms): 15,407 s on 16 vCPUs (AMD EPYC).", "searches for saddles and their ends with a learned potential, and not DFT, 3 runs (171 atoms): 41 to 797 s each on one shared H100.", "turning groups about their bonds, with no energies: 3 s on 4 vCPUs (AMD EPYC).", "r²SCAN+rVV10 search for saddles and their ends in our DFT code, with the learned potential PET-MAD choosing the steps (171 atoms): 11,581 s on 16 vCPUs (AMD EPYC).", "rev-vdW-DF2 single point in our DFT code, with a search for lower electronic states, 2 runs (168 to 171 atoms): 36 to 61 s each on 16 vCPUs (AMD EPYC, Intel Xeon).", "RPBE single point in our DFT code, with a search for lower electronic states, 2 runs (168 to 171 atoms): 32 to 38 s each on 16 vCPUs (AMD EPYC).", "HSE06-D3(BJ) single point in our DFT code, with a search for lower electronic states (171 atoms): 16 s on one H100.", "ωB97M-V single point in our DFT code, with a search for lower electronic states (171 atoms): 28 s on one H100.", "rev-vdW-DF2 single point of a molecule in our DFT code, with a search for lower electronic states (3 atoms): 19 s on 8 vCPUs (AMD EPYC).", "RPBE single point of a molecule in our DFT code, with a search for lower electronic states (3 atoms): 10 s on 8 vCPUs (AMD EPYC).", "HSE06-D3(BJ) single point of a molecule in our DFT code, with a search for lower electronic states (3 atoms): 12 s on 8 vCPUs (AMD EPYC).", "HSE06-D3(BJ) single point in our DFT code, with a search for lower electronic states (168 atoms): 19 s on one H200.", "rev-vdW-DF2 single points on 5 structures in our DFT code, with a search for lower electronic states (171 atoms): 718 s on 16 vCPUs (AMD EPYC).", "RPBE single points on 5 structures in our DFT code, with a search for lower electronic states (171 atoms): 341 s on 16 vCPUs (AMD EPYC).", "HSE06-D3(BJ) single points on 5 structures in our DFT code, with a search for lower electronic states (171 atoms): 123 s on one H100.", "r²SCAN+rVV10 force constants by finite differences in our DFT code, 6 runs (168 to 171 atoms): 484 to 2,220 s each on 16 vCPUs (AMD EPYC, AMD EPYC 9755, Intel Xeon).", "r²SCAN+rVV10 force constants by finite differences in our DFT code (3 atoms): 103 s on 8 vCPUs (AMD EPYC)."]}